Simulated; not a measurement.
{"formula": "Cu6IO8Br", "space_group": "Fm-3m", "property": "refractive index and optical absorption", "method": {"name": "r²SCAN by independent particles, moved to HSE06's gap, without excitons, local fields, phonons or spin–orbit coupling", "program": "dft", "known_error": "We have no test on magnets, and in our tests on 54 other crystals with direct gaps over 1.2 eV, it missed the refractive index measured below the gap by 3% on average."}, "notes": ["The onsets share the error of HSE06's gap. In our tests on nine magnetic oxides of copper, HSE06's gap was always wider than the measured one, by 1.4 eV on average.", "The remaining notes are on the crystal's structure and ground state.", "r²SCAN can choose the wrong magnetic order, or give one to a crystal that really has none."], "caution": "Some of these results are doubtful; see the notes after them.", "values": {"refractive_index_at_long_wavelengths": 2.49, "electronic_permittivity": 6.18, "refractive_index_at_589_nm": 2.65, "abbe_number": 10, "onset_of_direct_absorption_at_1_per_μm_eV": 2.92, "onset_above_band_gap_eV": 0.09, "onset_of_direct_absorption_at_10_per_μm_eV": 3.47, "direct_absorption_at_589_nm_per_μm": 0, "efficiency_of_an_ideal_solar_cell_0.5_μm_thick_by_direct_absorption_percent": 5.2}, "structure": {"cell": {"a": 9.248}, "sites": [["Cu", "24d", 0, 0.25, 0.25], ["I", "4a", 0, 0, 0], ["Br", "4b", 0.5, 0.5, 0.5], ["O", "32f", 0.141, 0.141, 0.141]], "relaxed_in": "r²SCAN", "starting_structure": "a calculated one, made by putting other elements into a structure from the Materials Project or the Crystallography Open Database and relaxing it with the learned potential PET-OMat"}, "ground_state": {"method": "r²SCAN", "program": "dft", "energy_above_hull_meV_per_atom": 6, "magnetic_order": "antiferromagnetic"}, "notes_on_the_results": {"notes": ["Every transition is moved up by 2.36 eV, which makes the least direct gap 2.92 eV, as in HSE06. The band gap in HSE06 is 2.82 eV, and without phonons nothing is absorbed between the two.", "The transition across r²SCAN's least direct gap is weak: its Kane energy 2|p|²/m is 0.05 eV, as a mean over polarisations. The first transition at that point whose mean Kane energy is 1 eV or more lies 2.33 eV higher.", "Some polarisation reaches 1 per μm at 2.92 eV, and at 3.09 eV all of them do, a spread of 0.18 eV.", "Up to 10 eV, the mean ε₂, smoothed by 0.1 eV, has peaks of 7.3 at 3.8 eV, 11 at 5.5 eV, 5.7 at 7.4 eV and 5.4 at 8.1 eV.", "Sunlight (AM1.5G) offers 2.9 mA/cm² above the band gap of 2.82 eV, of which a film 500 nm thick on a mirror, with no reflection at its front, absorbs 2.3 by direct transitions. With only the radiative loss of a perfect absorber with that gap, a film's efficiency would be 5.2%. That is as uncertain as the absorption near the edge.", "The shift exceeds the gap that it corrects, so the strength of the absorption near the edge is uncertain. Where that absorption is strong, the index is uncertain too, even at long wavelengths. In a magnet one shift for all transitions is crude, and those within an ion's own shell, which colour many such crystals, are missing. Its magnetic order, with its orbitals, has less symmetry than the given structure, and so adds to any difference between polarisations. Domains, or warmth, would average that part out. If p, d or f levels of I form a band edge, spin–orbit coupling mixes them, which can brighten a weak or forbidden transition, though not one that parity forbids, and can shrink the spread between polarisations.", "The order of its spins splits polarisations that the given structure makes alike, so the spread of the onsets is unsure, and the birefringence may owe something to that order.", "The remaining notes are on the crystal's structure and ground state.", "In its magnetic order, a distortion shifts atoms by up to 0.06 Å, which is averaged out in the structure that is given.", "Without a U, the gap in r²SCAN of a compound with moments on an open d shell can be several times too narrow."]}, "run_times": {"this_property": ["HSE06 single point (32 atoms, 32 k-points, spin-polarised): 70 s on 16 vCPUs (AMD EPYC).", "r²SCAN single point with independent-particle optics (32 atoms, 216 k-points, 275 bands, k·p interpolation between the k-points, spin-polarised): 5.0 min on 16 vCPUs (Intel Xeon).", "r²SCAN single point with independent-particle optics (32 atoms, 216 k-points, 1 k-point for the optics, 40 empty bands, spin-polarised): 1.8 min on 16 vCPUs (AMD EPYC).", "Together these used 2.1 vCPU-hours."]}}